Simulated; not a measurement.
{"formula": "Mn2Pd8Sb", "space_group": "C2/m", "property": "Mössbauer parameters", "of": {"nucleus": "121Sb"}, "method": {"name": "r²SCAN", "program": "dft", "known_error": "In our tests its isomer shifts missed 16 measured ones by 0.5 mm/s on average, and its quadrupole couplings missed 83 measured ones of various elements, three of them Sb's, by 10% in the median."}, "notes": ["The parameters are for atoms at rest. Velocities are for the γ ray of 37.13 keV. The coupling is eQVzz, for the ground level's tabulated quadrupole moment Q of −543 mb (Stone, IAEA, INDC(NDS)-0833, 2021).", "The hyperfine field rests on the calculated magnetic order, leaves out its orbital and dipolar parts, and isn't given as a value. At Sb in Pd₂MnSb it was 15% too large (Phys. Rev. C 13, OSTI 7362589).", "The isomer shift is against InSb, from the density at the nucleus by a straight line that is fitted to the measured shifts of 16 sites. In our tests that line put InSb itself at +0.47 mm/s, and not at zero. How well it ranks similar crystals hasn't been tested.", "Spin–orbit coupling is left out, which can move the gradients at and beside Sb. In our tests it moved some heavy elements' by next to nothing, and Bi's in Bi₂Se₃ by over half.", "The gradients are those of the magnetic state, whose order, uneven filling of the orbitals or slight distortion can give a site a gradient or an asymmetry that the structure's symmetry forbids.", "The remaining notes are on the crystal's structure and ground state.", "r²SCAN can give a metal moments that are too large, or that the real one lacks, and can choose the wrong order."], "caution": "Some of these results are doubtful; see the notes after them.", "values": {"sites": {"Sb": {"isomer_shift_mm_per_s": 1.36, "quadrupole_coupling_mm_per_s": 3.66, "Vzz_1e21_V_per_m2": -8.34, "asymmetry": 0.01, "Vzz_axis": "at 30° to its shortest bond (to Pd)", "contact_hyperfine_field_T": null}}}, "structure": {"cell": {"a": 14.094, "b": 4.054, "c": 6.113, "beta": 104.36}, "sites": [["Mn", "4i", 0.2774, 0, 0.3528], ["Pd", "4i", 0.096, 0, 0.4598], ["Pd", "4i", 0.1793, 0, 0.9172], ["Pd", "4i", 0.3504, 0, 0.7948], ["Pd", "4i", 0.4571, 0, 0.2667], ["Sb", "2a", 0, 0, 0]], "relaxed_in": "r²SCAN", "starting_structure": "a calculated one from the Alexandria database"}, "ground_state": {"method": "r²SCAN", "program": "dft", "energy_above_hull_meV_per_atom": 18, "magnetic_order": "antiferromagnetic"}, "notes_on_the_results": {"notes": ["At Sb, a coarser mesh of k-points changes the quadrupole coupling by 0.19 mm/s.", "At Sb the calculation gives a contact hyperfine field of size 1.0 T.", "By Löwdin's projections, Sb's valence shell holds 1.57 s and 3.23 p electrons, of which the p orbital along the axis of Vzz holds 1.11 electrons, and the two across it 1.06 each on average. These counts move charge from anions to cations, so they compare only between sites with like neighbours, and to about 0.03 electron. In our tests an imbalance of under 0.2 electron followed the gradient poorly. In a few test crystals an s electron was worth about −19 mm/s of shift, and a p electron +1."]}, "run_times": {"this_property": ["r²SCAN single point with electric field gradients, 2 runs (22 atoms, spin-polarised): 2.4 min (252 k-points) and 4.5 min (576 k-points) on 16 vCPUs (AMD EPYC).", "r²SCAN single point (22 atoms, 252 k-points, spin-polarised): 2.9 min on 16 vCPUs (AMD EPYC).", "Together these used 2.6 vCPU-hours."]}}